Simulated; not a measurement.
{"formula": "CdZnSi2P4", "space_group": "I-4", "property": "point defect", "of": {"defect": "C on P's site"}, "method": {"name": "DD-RSH-CAM supercell at one k-point, with the atoms held where r²SCAN left them after a search in PBEsol, and corrected for its size", "program": "VASP 6.6.1, with our DFT code for the band gap and the permittivities, and pydefect 0.10.1 for the correction", "known_error": "Four deep acceptors' levels were 0.4 to 1.2 eV deeper than measured."}, "notes": ["Charges from +1 to −1 were calculated, in a supercell of 48 atoms whose images lie 10.2 Å apart. There, at one mean-value k-point, away from Γ, VASP relaxed seven defect structures with PBEsol, and then, with r²SCAN, the best at each charge that the defect held. A relaxation stops, often at its first step in the second functional, once it is predicted to gain under 4 meV more in the first or 8 meV in the second, and that gain is counted. One that runs out of steps may have up to 50 meV left. The size correction (after Kumagai and Oba) uses a static permittivity of 11.6 to 11.8 by axis.", "Only the nearest neighbours are listed, so longer bonds may be left out.", "The remaining notes are on the crystal's structure and ground state.", "The gap in r²SCAN is typically 20 to 30% too narrow, by our tests."], "values": {"host_band_gap_eV": 2.19, "stable_charges": [1, -1], "transition_levels": [{"charges": "+1/-1", "above_valence_band_eV": 0.18, "below_conduction_band_eV": 2.01}]}, "structure": {"cell": {"a": 5.527, "c": 10.512}, "sites": [["Cd", "2a", 0, 0, 0], ["Zn", "2c", 0, 0.5, 0.25], ["Si", "2b", 0, 0, 0.5], ["Si", "2d", 0, 0.5, 0.75], ["P", "8g", 0.2183, 0.2385, 0.6304]], "relaxed_in": "r²SCAN", "starting_structure": "a calculated one from the Open Quantum Materials Database"}, "ground_state": {"method": "r²SCAN", "program": "our DFT code", "energy_above_hull_meV_per_atom": 14, "magnetic_order": "none"}, "notes_on_the_results": {"notes": ["VASP then ran DD-RSH-CAM on two of the defect's structures and on the perfect cell, with the atoms held. Those are the states that were stable in r²SCAN or might become so, and the hybrid hasn't tested any other charge. The valence-band top is the perfect cell's highest level, moved by r²SCAN's step from its k-point to the true top, and the gap of 2.2 eV is DD-RSH-CAM's by our DFT code. DD-RSH-CAM's share of exact exchange falls from 100% at short range to 10% at long range, which is the inverse of the crystal's electronic permittivity, and is half way between at 0.4 Å.", "As the Fermi level rises through the gap, the defect's charge goes from +1 to −1. (+1/−1) lies 0.18 eV above the valence-band top and 2.01 eV below the conduction-band bottom. It takes more than one electron at once (negative U), and there the charge 0 lies 0.14 eV higher by a hydrogen-like estimate.", "Counting from the valence-band top, the study from r²SCAN's energies, in HSE06's gap of 2.1 eV, has (+1/−1) at 0.08 eV. That puts (+1/−1) 2.05 eV below HSE06's conduction-band bottom.", "At a charge of −1, it has 2 Si at 1.86 Å, 1 Zn at 2.10 Å and 1 Cd at 2.29 Å, where P had 2 Si at 2.26 Å, 1 Zn at 2.40 Å and 1 Cd at 2.53 Å. At a charge of +1, it has 2 Si at 1.91 to 1.96 Å, 1 P at 1.94 Å and 1 Zn at 2.17 Å, where P had 2 Si at 2.26 Å, 1 Zn at 2.40 Å and 1 Cd at 2.53 Å (of which 1 Cd is now 3.72 Å away), and lies 0.9 Å off the site, and one P atom has moved 0.9 Å towards the defect's site."]}, "run_times": {"this_property": ["Our DFT code, r²SCAN DFPT permittivity and Born charges with their ground state (8 atoms, 5×5×5 k-mesh, further k-points of its own for the field's response): 16 s on 16 vCPUs (AMD EPYC).", "Our DFT code, RPA@r²SCAN dielectric matrix at one q-point with its ground state (8 atoms, 4 k-points, 670 empty bands, 150 eV screening cutoff): 9 s on 16 vCPUs (AMD EPYC).", "Our DFT code, DD-RSH-CAM single point (8 atoms, 4×4×4 k-mesh): 27 s on 16 vCPUs (AMD EPYC).", "Our DFT code, DD-RSH-CAM's screened stand-in single point with band energies (8 atoms, 4×4×4 k-mesh, bands at 1 k-point): 44 s on 16 vCPUs (AMD EPYC).", "Our DFT code, r²SCAN single point (8 atoms, 4×4×4 k-mesh): 6 s on 4 vCPUs (AMD EPYC).", "Our DFT code, HSE06 single point with band energies (8 atoms, 4×4×4 k-mesh, bands at 1 k-point): 25 s on 16 vCPUs (AMD EPYC).", "Our DFT code, r²SCAN single point with band energies (8 atoms, 128 k-points, bands at 4 k-points): 14 s on 4 vCPUs (Intel Xeon).", "Our DFT code, r²SCAN DFPT Γ-point phonons, permittivity and Born charges with their ground state (8 atoms, 5×5×5 k-mesh, further k-points of its own for the field's response): 24 s on 16 vCPUs (AMD EPYC).", "pydefect, finite-size charge corrections, 9 runs: 2 to 3 s each on 4 vCPUs, summing to 23 s.", "Its runs, timed or not, include those on the perfect crystal, and the semilocal search for the defect's structures."]}}